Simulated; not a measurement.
{"formula": "Ti2CrIr2AuAl2", "space_group": "P-4m2", "property": "magnetic ground state among collinear orders", "method": {"name": "r²SCAN", "program": "dft", "known_error": "On metals of V to Ni other than oxides and halides in our tests, it told rightly whether a magnet has a net moment or is an antiferromagnet in 82 of 96, made strong magnets' net moments 14% too large on average, and gave moments to 13 of 22 that have no magnetic order. Its competing phases and elements may have used any of our builds. Put on one zero, their energies agreed within 0.13 meV per atom in nine of ten, but about one magnetic run in fifty ended in another state."}, "notes": ["The moments are spins alone, and a site's is that within a sphere whose radius is about 0.4 of its atom's shortest bond.", "A label such as Ir1 counts that element's sites, in the structure's order.", "The values with spin–orbit coupling rest on a further run, with no atom moved and the spins started along c. All the others leave it out.", "Moments that are too large can reverse the polarisation's sign, as they do in iron.", "r²SCAN puts the magnetic metals Cr, Fe and Co too low in energy beside many of their compounds, so one that has been made can seem unstable, most of all where that element is among its competing phases.", "In our tests r²SCAN made most magnetic metals' net moments too large, a few by over half. A weak moment can be several times too large, and even a large one may not be real."], "caution": "Some of these results are doubtful; see the notes after them.", "structure": {"cell": {"a": 4.326, "c": 6.212}, "sites": [["Ti", "2g", 0, 0.5, 0.2372], ["Cr", "1a", 0, 0, 0], ["Ir", "1b", 0.5, 0.5, 0], ["Ir", "1d", 0, 0, 0.5], ["Au", "1c", 0.5, 0.5, 0.5], ["Al", "2g", 0, 0.5, 0.7551]], "relaxed_in": "r²SCAN", "starting_structure": "a calculated one from the Open Quantum Materials Database"}, "values": {"magnetic_order": "ferromagnetic", "kind_of_order_is_decided_in_this_method": false, "net_moment_μB_per_formula_unit": 1.05, "magnetisation_T": 0.11, "site_moments_μB": {"Ti": -0.28, "Cr": 1.61, "Ir1": 0.06, "Ir2": 0.04, "Au": -0.03}, "spin_polarisation_at_fermi_level_percent": -42, "with_spin_orbit": {"sizes_of_spin_moments_μB": {"Ti": 0.26, "Cr": 1.64}, "net_spin_moment_μB_per_formula_unit": 1.15}, "without_it_on_the_same_k_points": {"sizes_of_spin_moments_μB": {"Ti": 0.26, "Cr": 1.67}, "net_spin_moment_μB_per_formula_unit": 1.18}, "list_of_orders": [{"order": "parallel spins", "energy_meV_per_magnetic_atom": 0}, {"order": "spins opposed in none of the Cr–Cr pairs at 4.33 Å and half at 6.21 Å", "energy_meV_per_magnetic_atom": 5.1}, {"order": "spins opposed in all of the Cr–Cr pairs at 4.33 Å and none at 6.21 Å", "energy_meV_per_magnetic_atom": 30}, {"order": "spins opposed in none of the Cr–Cr pairs at 4.33 Å and all at 6.21 Å", "energy_meV_per_magnetic_atom": 35}]}, "ground_state": {"method": "r²SCAN", "program": "dft", "energy_above_hull_meV_per_atom": 74}, "notes_on_the_results": {"notes": ["By their coarse meshes of k-points, the list's energies can be several meV off.", "The polarisation is averaged over about 0.1 eV, and is negative since it favours the minority spin.", "The magnetic order is undecided, since the lowest states are too close to rank with confidence. One of them has opposed spins and no net moment, and the values are for another. The opposed moments on Ti are too small to count in the order's name, and over 0.5 μB they would make it ferrimagnetic.", "This is the lowest state found from 12 collinear starts. The list's distances and energies, per Cr, are from rougher runs with fewer k-points, on the structure relaxed from parallel spins. With the two compared states relaxed and with the full k-points, the best other state lies 2.7 meV per Cr higher. The best other state turns over less often than the simplest orders do, as with two layers up and two down, or unevenly, as with one spin in four. Against parallel spins, the lowest of the simplest lies at +26 meV per Cr with the full k-points. The list leaves out further states, from +39 up."]}}